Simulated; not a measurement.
{"material": "amorphous Sc₀.₇Tm₀.₃O₀.₉₁N₀.₃₉ on GaN", "family": "amorphous insulators on GaN and silicon carbide", "design": {"channel": "GaN", "host": "Sc", "guest": "Tm", "share": 0.3, "nitrogen": 0.3}, "what": "one cell of amorphous Sc₀.₇Tm₀.₃O₀.₉₁N₀.₃₉", "formula": "Sc32Tm14N18O42", "method": "Quenched from the melt with the learned potential PET-MAD, which also gave the vibrations, and relaxed with its cell in r²SCAN (our DFT code). The gap with vibrations is from one snapshot, so its difference from the gap at rest is noisy. A gap is at Γ. It passes over one filled level for every 20 anions, and up to as many empty ones that are spread over fewer than ten atoms. The optical permittivity is from r²SCAN in VASP.", "check_against_measurements": {"summary": "Barriers for holes were compared with 18 photoemission values from three groups, mostly of simple oxides on GaN. A change of insulator within one group's values was 0.63 eV off, against 1.03 eV for predicting no change, but among the metal oxides alone it was hardly better than predicting no change. Barriers for electrons failed the same check (1.6 eV off, no better than no change), and oxynitrides, the interface's own dipole and the other properties are unchecked.", "properties": {"barrier for holes": {"bar": "missed, with an error in a change of 0.63 eV, where 0.5 was allowed and predicting no change gives 1.03", "least_change_taken_as_resolved": "0.65 eV"}}, "failed": {"barrier for electrons": "an error in a change of 1.63 eV, against a bar of 0.50 and 1.60 for predicting no change"}}, "known_limit": "Against 12 measured cases on GaN and SiC, ten of this method's conduction edges were within about 0.8 eV, as often high as low. MgO's was about 3 eV too low, and that of an oxide of Al and Ti 1.5 eV too high. So a change in the barrier for electrons between insulators was no better than predicting none. Where our DFT code holds a lanthanide's 4f shell in the core, it uses pslibrary's PAW files with an added f projector. That projector was set by agreement with VASP, so a repeat in VASP isn't wholly independent.", "caveats": ["The learned potential treated Tm as Lu. DFT has Tm with its 4f shell in the core, so the edges leave out any 4f levels.", "By our own rule, a cell is partly crystallised if its cations' strongest Bragg peak is over half a perfect crystal's. Glassy ones have 0.15 to 0.4 of it, and some lie between.", "The hybrid's gaps of these glasses can miss those of real films by about 2 eV either way. Silica's is 9.9 eV against a measured 8.9 (Afanas'ev and Stesmans, 2000), and MgO's barriers on GaN are 2.3 eV for holes and 0.1 for electrons, against a measured 1.2 and 2.8 (Supardan and colleagues, 2019)."], "quench_ps": 13.8, "partly_crystallised": false, "gap_ev": {"r2scan": 2.799, "hse06": 3.688, "dielectric_dependent_pbe0": 4.028, "dielectric_dependent_pbe0_with_vibrations": 3.842}, "cations": {"Sc": {"anions_around": 5.5, "median_bond_angstrom": 2.144}, "Tm": {"anions_around": 6.0, "median_bond_angstrom": 2.273}}, "largest_force_left_ev_angstrom": 0.017, "structure_from_learned_potential": {"lattice_angstrom": [[11.193, 0.0, 0.0], [0.0, 11.193, 0.0], [0.0, 0.0, 11.193]], "sites_fractional": [["Sc", 0.5641, 0.8908, 0.3615], ["O", 0.1473, 0.1664, 0.8078], ["O", 0.7147, 0.1067, 0.76], ["Sc", 0.4656, 0.2558, 0.8534], ["Tm", 0.1397, 0.4681, 0.2208], ["O", 0.5944, 0.9354, 0.6849], ["N", 0.2651, 0.4207, 0.0721], ["Tm", 0.1873, 0.6769, 0.4577], ["O", 0.1748, 0.8512, 0.5347], ["O", 0.4302, 0.7629, 0.6898], ["O", 0.1305, 0.3441, 0.5982], ["O", 0.9023, 0.7834, 0.3256], ["O", 0.0648, 0.618, 0.1105], ["N", 0.5075, 0.6289, 0.1561], ["Sc", 0.8143, 0.705, 0.4661], ["Sc", 0.2986, 0.04, 0.866], ["Tm", 0.0599, 0.8073, 0.6987], ["O", 0.7648, 0.7481, 0.7413], ["Sc", 0.5828, 0.1148, 0.6282], ["Sc", 0.6096, 0.2907, 0.1179], ["O", 0.0507, 0.5711, 0.3758], ["Sc", 0.2223, 0.5014, 0.7045], ["Sc", 0.5824, 0.0151, 0.8736], ["Tm", 0.6733, 0.5496, 0.0181], ["Tm", 0.4873, 0.6676, 0.5311], ["O", 0.2323, 0.8963, 0.7652], ["O", 0.9332, 0.0355, 0.0824], ["Sc", 0.6882, 0.1416, 0.3684], ["N", 0.2628, 0.1005, 0.508], ["O", 0.9112, 0.2262, 0.9099], ["N", 0.5356, 0.6558, 0.907], ["O", 0.5326, 0.0645, 0.4436], ["Sc", 0.1399, 0.7791, 0.065], ["Sc", 0.5456, 0.7901, 0.0451], ["N", 0.3421, 0.3615, 0.7795], ["Tm", 0.3452, 0.9288, 0.6091], ["O", 0.7692, 0.0608, 0.5104], ["N", 0.2874, 0.0807, 0.2399], ["N", 0.2012, 0.8482, 0.2326], ["Sc", 0.218, 0.32, 0.9276], ["Sc", 0.9296, 0.2528, 0.0926], ["O", 0.9416, 0.9429, 0.7891], ["Sc", 0.2011, 0.9623, 0.384], ["Sc", 0.7821, 0.5534, 0.7296], ["Sc", 0.3854, 0.1644, 0.382], ["Tm", 0.9068, 0.637, 0.2158], ["O", 0.7672, 0.7021, 0.1028], ["Sc", 0.1046, 0.0527, 0.1742], ["N", 0.7691, 0.2121, 0.1973], ["O", 0.4794, 0.2521, 0.2322], ["Sc", 0.4849, 0.5069, 0.8017], ["Sc", 0.337, 0.952, 0.1157], ["Sc", 0.5886, 0.3888, 0.5466], ["O", 0.9589, 0.3314, 0.4188], ["Sc", 0.5932, 0.7757, 0.7776], ["O", 0.1022, 0.618, 0.6243], ["N", 0.43, 0.9223, 0.9367], ["O", 0.5216, 0.5075, 0.4185], ["O", 0.9073, 0.8479, 0.5553], ["O", 0.7993, 0.5538, 0.3493], ["N", 0.839, 0.5631, 0.9048], ["O", 0.3184, 0.5536, 0.5494], ["N", 0.2341, 0.321, 0.3263], ["N", 0.0449, 0.7388, 0.8956], ["N", 0.5775, 0.3925, 0.9326], ["O", 0.5883, 0.2898, 0.6989], ["N", 0.6848, 0.892, 0.9523], ["O", 0.5967, 0.5482, 0.6609], ["O", 0.1067, 0.2124, 0.0801], ["Sc", 0.1091, 0.2244, 0.4251], ["N", 0.6368, 0.7376, 0.4236], ["Tm", 0.0226, 0.0547, 0.9124], ["Tm", 0.7926, 0.9469, 0.672], ["Tm", 0.7321, 0.278, 0.8362], ["O", 0.3935, 0.815, 0.4331], ["Tm", 0.7455, 0.0282, 0.103], ["Tm", 0.8432, 0.7685, 0.9221], ["O", 0.7155, 0.9768, 0.2842], ["O", 0.483, 0.8791, 0.1995], ["O", 0.3142, 0.5875, 0.8347], ["O", 0.6937, 0.3076, 0.4343], ["O", 0.3455, 0.1875, 0.978], ["O", 0.1751, 0.9742, 0.0092], ["O", 0.8402, 0.3745, 0.7104], ["Sc", 0.3513, 0.4406, 0.408], ["Sc", 0.6232, 0.5869, 0.2916], ["O", 0.4257, 0.3008, 0.5136], ["N", 0.0476, 0.0625, 0.3489], ["Tm", 0.0069, 0.2947, 0.744], ["N", 0.3147, 0.7361, 0.0469], ["Sc", 0.3354, 0.7682, 0.8587], ["O", 0.9488, 0.4115, 0.1726], ["Sc", 0.2999, 0.2272, 0.6411], ["Sc", 0.3075, 0.2523, 0.1586], ["Sc", 0.0203, 0.5647, 0.9376], ["Sc", 0.3595, 0.7312, 0.2384], ["N", 0.4186, 0.1041, 0.7322], ["O", 0.6273, 0.1521, 0.9878], ["O", 0.0962, 0.4295, 0.8355], ["O", 0.8643, 0.5775, 0.5791], ["Sc", 0.3798, 0.5653, 0.032], ["Tm", 0.8933, 0.9567, 0.394], ["O", 0.6836, 0.4439, 0.18], ["Sc", 0.8165, 0.3738, 0.3051], ["Sc", 0.9949, 0.4788, 0.5152], ["O", 0.2829, 0.5836, 0.3105]]}, "structure_after_r2scan": {"lattice_angstrom": [[11.209, -0.068, -0.092], [-0.068, 11.301, -0.03], [-0.092, -0.03, 11.112]], "sites_fractional": [["Sc", 0.5647, 0.8901, 0.3659], ["O", 0.1435, 0.1673, 0.8047], ["O", 0.7151, 0.1033, 0.7599], ["Sc", 0.4664, 0.255, 0.8542], ["Tm", 0.1405, 0.4656, 0.2182], ["O", 0.5849, 0.9336, 0.681], ["N", 0.269, 0.42, 0.0709], ["Tm", 0.1958, 0.6787, 0.4561], ["O", 0.1776, 0.8521, 0.5334], ["O", 0.4273, 0.7584, 0.6939], ["O", 0.1328, 0.3454, 0.5965], ["O", 0.9058, 0.7841, 0.3295], ["O", 0.0664, 0.6168, 0.1088], ["N", 0.5115, 0.6335, 0.1609], ["Sc", 0.819, 0.7075, 0.4699], ["Sc", 0.2956, 0.0395, 0.8671], ["Tm", 0.0607, 0.8069, 0.6952], ["O", 0.7572, 0.7481, 0.7387], ["Sc", 0.5838, 0.1121, 0.626], ["Sc", 0.6086, 0.2922, 0.1165], ["O", 0.0559, 0.5718, 0.3727], ["Sc", 0.2247, 0.5005, 0.7026], ["Sc", 0.5746, 0.0153, 0.8705], ["Tm", 0.6766, 0.5529, 0.0204], ["Tm", 0.4924, 0.6642, 0.5356], ["O", 0.2321, 0.896, 0.7636], ["O", 0.9292, 0.0415, 0.0803], ["Sc", 0.6831, 0.142, 0.3663], ["N", 0.2624, 0.1006, 0.5078], ["O", 0.912, 0.2287, 0.9072], ["N", 0.5343, 0.6549, 0.911], ["O", 0.5289, 0.0648, 0.4418], ["Sc", 0.141, 0.7773, 0.0654], ["Sc", 0.5406, 0.7923, 0.0476], ["N", 0.3437, 0.361, 0.7782], ["Tm", 0.3519, 0.9264, 0.6123], ["O", 0.7621, 0.0577, 0.5116], ["N", 0.2845, 0.081, 0.2375], ["N", 0.2043, 0.846, 0.2368], ["Sc", 0.2202, 0.3226, 0.924], ["Sc", 0.9298, 0.2521, 0.0923], ["O", 0.9367, 0.9335, 0.7959], ["Sc", 0.194, 0.9643, 0.3861], ["Sc", 0.7813, 0.5527, 0.7272], ["Sc", 0.3824, 0.1647, 0.3816], ["Tm", 0.9121, 0.6362, 0.2201], ["O", 0.779, 0.7046, 0.0995], ["Sc", 0.1027, 0.0566, 0.1725], ["N", 0.7658, 0.2133, 0.1961], ["O", 0.4801, 0.2505, 0.2317], ["Sc", 0.4847, 0.5063, 0.8045], ["Sc", 0.3332, 0.9495, 0.1204], ["Sc", 0.588, 0.3845, 0.5468], ["O", 0.9604, 0.3354, 0.4181], ["Sc", 0.5904, 0.778, 0.7863], ["O", 0.1098, 0.6203, 0.6217], ["N", 0.4247, 0.9226, 0.9384], ["O", 0.5252, 0.506, 0.4198], ["O", 0.9084, 0.8536, 0.5578], ["O", 0.8044, 0.5534, 0.3546], ["N", 0.84, 0.5676, 0.9013], ["O", 0.3233, 0.5519, 0.549], ["N", 0.2349, 0.3198, 0.3257], ["N", 0.0517, 0.7356, 0.892], ["N", 0.5804, 0.3935, 0.932], ["O", 0.5886, 0.2825, 0.6969], ["N", 0.678, 0.8893, 0.9457], ["O", 0.5969, 0.5404, 0.6631], ["O", 0.1066, 0.2146, 0.0827], ["Sc", 0.1082, 0.2289, 0.4246], ["N", 0.6422, 0.7387, 0.4269], ["Tm", 0.0194, 0.0573, 0.9098], ["Tm", 0.7863, 0.9422, 0.6748], ["Tm", 0.7317, 0.277, 0.8336], ["O", 0.3983, 0.8078, 0.4364], ["Tm", 0.7425, 0.0309, 0.1004], ["Tm", 0.8463, 0.7704, 0.9198], ["O", 0.7135, 0.9781, 0.2818], ["O", 0.4822, 0.8806, 0.2031], ["O", 0.3144, 0.5842, 0.8386], ["O", 0.6943, 0.3053, 0.4345], ["O", 0.3431, 0.1899, 0.9756], ["O", 0.1695, 0.9733, 0.0099], ["O", 0.837, 0.3757, 0.7076], ["Sc", 0.3541, 0.4405, 0.4066], ["Sc", 0.6257, 0.5867, 0.2957], ["O", 0.4241, 0.3013, 0.5131], ["N", 0.0434, 0.0658, 0.3479], ["Tm", 0.0051, 0.2963, 0.7395], ["N", 0.3155, 0.7358, 0.0491], ["Sc", 0.3293, 0.7657, 0.8581], ["O", 0.9469, 0.4104, 0.1712], ["Sc", 0.2985, 0.2269, 0.6403], ["Sc", 0.3081, 0.2515, 0.156], ["Sc", 0.0212, 0.5649, 0.9341], ["Sc", 0.3614, 0.7316, 0.2412], ["N", 0.418, 0.1023, 0.735], ["O", 0.6223, 0.1529, 0.9834], ["O", 0.0962, 0.4304, 0.832], ["O", 0.8759, 0.5856, 0.5861], ["Sc", 0.3813, 0.5663, 0.0345], ["Tm", 0.8875, 0.9581, 0.3931], ["O", 0.6832, 0.4457, 0.1821], ["Sc", 0.8147, 0.3738, 0.3056], ["Sc", 0.9977, 0.4845, 0.5131], ["O", 0.2863, 0.5811, 0.3073]]}, "run_times": ["r²SCAN and HSE06 on the channel's crystal in our DFT code (4 atoms): 11 s on 16 vCPUs (Intel Xeon).", "melt, quench and vibrations of the glass with PET-MAD, 6 runs (106 atoms): 1,548 to 1,839 s each on 4 vCPUs (AMD EPYC).", "r²SCAN relaxation of the glass in our DFT code, 6 runs (106 atoms): 360 to 896 s each on 16 vCPUs (Intel Xeon).", "levels of the glass in our DFT code, once with HSE06 and twice with dielectric-dependent PBE0, 6 runs (106 atoms): 479 to 901 s each on 16 vCPUs (Intel Xeon).", "melt and quench of the insulator on the channel with PET-MAD, 10 runs (291 atoms): 1,025 to 1,827 s each on 16 vCPUs (AMD EPYC).", "r²SCAN relaxation of the stack in our DFT code, 10 runs (381 atoms): 615 to 1,310 s each on 16 vCPUs (Intel Xeon)."]}